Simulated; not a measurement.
{"formula": "Ca4Ga2Ge5", "space_group": "P2/m", "property": "relaxed structure and formation energy", "method": {"name": "r²SCAN", "program": "dft", "known_error": "On alloys and other crystals with few anions or none in our tests, it missed measured formation enthalpies by 0.05 eV per atom and volumes by 1.5% on average. Its competing phases and elements may have used any of our builds. Put on one zero, their energies agreed within 0.13 meV per atom in nine of ten, but about one magnetic run in fifty ended in another state."}, "notes": ["A learned potential took the relaxation's first steps, and DFT finished it. No distortion of lower symmetry was looked for, except any that an order of spins or orbitals brings, so the crystal may be unstable against one.", "The hull is built from a list of measured and predicted phases of these elements, in the same method. Most of those were relaxed by a learned potential and then loosely by DFT, which in a few left the potential's cell as it was.", "The states at the Fermi level are averaged over about 0.1 eV.", "A label such as Ca1 counts that element's sites, in the structure's order.", "The formation energy is relative to fcc Ca, α-Ga and diamond Ge.", "Our list of phases has no other structure of this formula, so none was compared."], "values": {"formation_energy_eV_per_atom": -0.566, "energy_above_hull_meV_per_atom": 62, "cohesive_energy_eV_per_atom": 3.6, "band_gap_eV": 0.0, "states_at_fermi_level_per_eV_per_atom": 0.23, "unenhanced_sommerfeld_coefficient_mJ_per_K2_per_mol_of_atoms": 0.54, "density_g_per_cm3": 4.35, "volume_Å3_per_atom": 23.02, "magnetic_order": "none", "dimensions_of_bonding": 3, "is_polar": false, "nearest_neighbours_Å": {"Ga–Ga": 2.37, "Ga–Ge": 2.45, "Ge–Ge": 2.49, "Ca–Ge": 3.06}, "neighbours": {"Ca1": "6 Ge (2 at 3.10, 2 at 3.21 and 2 at 3.41 Å) and 4 Ga (2 at 3.32 and 2 at 3.34 Å) [2 more Ge at 3.95 Å]", "Ca2": "8 Ge at 3.06 to 3.30 Å and 2 Ga at 3.18 Å", "Ga": "1 Ga at 2.37 Å, 2 Ge at 2.45 Å and 6 Ca (2 at 3.18, 2 at 3.32 and 2 at 3.34 Å)", "Ge1": "4 Ge (2 at 2.87 and 2 at 2.91 Å) and 4 Ca at 3.13 Å", "Ge2": "1 Ga at 2.45 Å, 2 Ge at 2.58 and 2.91 Å and 6 Ca (2 at 3.10, 2 at 3.12 and 2 at 3.41 Å)", "Ge3": "1 Ga at 2.45 Å, 2 Ge at 2.49 and 2.87 Å and 6 Ca (2 at 3.06, 2 at 3.21 and 2 at 3.30 Å)"}, "shortest_distances_of_other_pairs_Å": {"Ca–Ca": 3.83}, "lowest_mixture_of_other_formulas": [{"formula": "CaGaGe", "space_group": "P6_3/mmc", "share_of_atoms": 0.545, "formation_energy_eV_per_atom": -0.619, "structure_is_from": "the Materials Project"}, {"formula": "CaGe2", "space_group": "R-3m", "share_of_atoms": 0.273, "formation_energy_eV_per_atom": -0.56, "structure_is_from": "the Materials Project"}, {"formula": "CaGe", "space_group": "Cmcm", "share_of_atoms": 0.182, "formation_energy_eV_per_atom": -0.757, "structure_is_from": "the Materials Project"}], "energy_above_that_mixture_meV_per_atom": 62}, "structure": {"cell": {"a": 7.108, "b": 4.426, "c": 8.056, "beta": 92.44}, "sites": [["Ca", "2m", 0.2292, 0, 0.3612], ["Ca", "2m", 0.2677, 0, 0.8703], ["Ga", "2n", 0.4194, 0.5, 0.6257], ["Ge", "1b", 0, 0.5, 0], ["Ge", "2n", 0.0772, 0.5, 0.6481], ["Ge", "2n", 0.3883, 0.5, 0.1148]], "relaxed_in": "r²SCAN", "before_relaxation": {"source": "a calculated one from the Alexandria database", "space_group": "P2/m", "cell": {"a": 7.113, "b": 4.451, "c": 8.163, "beta": 92.19}, "sites": [["Ca", "2m", 0.231, 0, 0.363], ["Ca", "2m", 0.2689, 0, 0.8697], ["Ga", "2n", 0.419, 0.5, 0.6265], ["Ge", "1b", 0, 0.5, 0], ["Ge", "2n", 0.0723, 0.5, 0.6517], ["Ge", "2n", 0.3845, 0.5, 0.1142]]}}, "notes_on_the_results": {"notes": ["No moments survive from a start with parallel spins."]}, "run_times": {"relaxation_and_ground_state": ["The learned potential PET-MAD, first guess at the structure, which DFT may not use (11 atoms): 11 s on 4 vCPUs (AMD EPYC).", "r²SCAN single point, 2 runs (11 atoms): 16 s (144 k-points, light settings) and 21 s (48 k-points, spin-polarised) on 4 vCPUs (AMD EPYC).", "r²SCAN single point, 2 runs (11 atoms): 8 s (144 k-points, spin-polarised, light settings) and 12 s (336 k-points) on 16 vCPUs (AMD EPYC).", "r²SCAN relaxation, 2 runs (11 atoms, 5 steps): 19 s (168 k-points) and 27 s (336 k-points) on 16 vCPUs (AMD EPYC).", "r²SCAN single point with band energies (11 atoms, 180 k-points, bands at 255 k-points): 24 s on 16 vCPUs (AMD EPYC).", "Together these used 27 vCPU-minutes."]}}